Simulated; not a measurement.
{"material": "amorphous SiO₂/largely crystalline HfO₂ with an oxide layer of 50% Be and 50% Zr", "family": "dipole layers between amorphous silica and largely crystalline hafnia", "design": {"dopant": "Zr", "codopant": "Be", "share": 50}, "added_cations_1e14_per_cm2": {"Be": 3.63, "Zr": 3.63}, "method": "Learned potentials made this structure. NEP89 quenched the two films, and PET-MAD relaxed them, and then, with every mass set to 25 u, melted the middle of the stack at 5000 K, held it at 3200 K for 4.5 ps, cooled it to 1400 K in 9 ps and then to 100 K, and relaxed it. r²SCAN at 500 eV (PAW, Γ point, dipole correction) then relaxed it for up to 12 steps, towards 0.12 eV/Å. Atoms tagged 0 stayed where the potentials put them, and those tagged 2 moved as one body. The undoped stacks' and crystalline oxides' values were calculated beforehand in the DFT code, with the same PAW files. A threshold shift is the vacuum step of a blank, which is the same stack with a layer of HfO₂, less this stack's.", "check_against_measurements": "This method missed its check: for six elements, differences between mean shifts were 0.32 V off, where 0.25 was allowed and predicting no change gives 0.44. That supports a large change's direction, and not its size. The other quantities are unchecked. No measured shift was compared for Be. No measured shift was compared for Zr.", "limits": "There is no silicon channel, gate metal or fixed charge, and the layer was put at the interface by hand. The potentials have no explicit long-range electrostatics. PET-MAD's energies favour large dipoles more than r²SCAN's do, so it probably exaggerates differences between layers. The slab's free faces can set its gap. The melt's height is fixed by an assumed volume for each oxide, which the added thickness mostly repeats.", "note": "This is one small glass. Its step scatters from glass to glass by 0.6 to 1.2 V, depending on the layer, so only the mean of many is a prediction. A state's shares are as the DFT code divides it among the atoms, and another division would give other shares.", "zero_of_the_shifts": "The blank only adds HfO₂ to HfO₂, which should shift nothing, yet its vacuum step lies 0.26 ± 0.05 V from that of the stack with no layer, for an unknown cause. So the zero of these shifts is unsure by about that much, and those from the blank were mostly more negative than the measured ones.", "threshold_shift_of_all_cells_V": {"mean": 0.034, "standard_error": 0.067, "cells": 128, "mean_from_the_stack_with_no_layer": 0.299}, "r2SCAN": {"vacuum_step_hafnia_less_silica_eV": -1.484, "slab_gap_eV": 4.292, "highest_filled_state_shares": {"O": 0.95, "Si": 0.0, "Hf": 0.05, "Be": 0.0, "Zr": 0.0}, "lowest_empty_state_shares": {"O": 0.37, "Si": 0.01, "Hf": 0.25, "Be": 0.0, "Zr": 0.37}, "threshold_shift_V": -0.06, "largest_force_left_eV_per_angstrom": 0.072, "dopants": {"Be": {"effective_coordination_number": 3.11, "oxygen_bond_angstrom": 1.591, "share_of_its_oxygens_on_Si": 0.58, "share_of_its_oxygens_on_Hf": 0.5}, "Zr": {"effective_coordination_number": 4.75, "oxygen_bond_angstrom": 2.063, "share_of_its_oxygens_on_Si": 0.26, "share_of_its_oxygens_on_Hf": 0.74}}, "Si_O_Si_bridges": 42, "oxygens_on_one_Si": 12, "O_O_bonds": 0}, "structure_from_the_learned_potentials": {"cell_angstrom": [10.5, 10.5, 29.0], "elements": "O Si Si Si O O O Si O O O O O O O Si O O Si Si O O Si O O Si O O Si O Si O Si O Si O O O Si O O O O O Si Si O O O Si O O O O Si O O Si O O O O O Si O Si O Si Si Si O O O O O Hf O Hf O O Hf Hf Hf Hf Hf O O O Hf O O O O Hf O Hf O O O O O O O O O O O O O Hf O Hf Hf O Hf Hf O O O O Hf Hf O O O Hf O O Hf O Hf Hf Hf O O O Hf O O O O Hf O O O O Be Zr O O O Be O Zr Zr Be Zr O O O Be O O O", "tags": "11101010011010101100010010001110100001111110111101101010100001010011101011112111111121212122222122121222122212212221111121112221112222112212212111111111111111111111", "positions_angstrom": [[3.379, 8.243, 17.733], [6.721, 8.489, 10.7], [1.701, 8.372, 11.837], [6.634, 8.382, 7.741], [6.109, 2.825, 13.46], [3.826, 2.789, 9.056], [5.765, 5.594, 13.846], [9.465, 2.589, 8.509], [0.504, 2.255, 8.045], [9.099, 7.376, 13.343], [1.741, 7.524, 10.418], [0.215, 10.23, 8.003], [5.976, 9.438, 11.722], [9.564, 5.928, 6.322], [8.273, 8.562, 11.1], [0.152, 10.073, 6.367], [0.07, 3.099, 11.822], [7.037, 4.642, 11.722], [8.408, 1.641, 6.072], [4.251, 2.934, 7.517], [5.741, 6.997, 7.743], [4.821, 0.372, 13.475], [5.97, 5.375, 7.664], [7.142, 5.053, 6.6], [6.141, 6.94, 10.692], [5.689, 0.572, 6.334], [8.088, 7.968, 7.198], [10.138, 7.206, 8.632], [10.186, 1.639, 11.175], [1.679, 5.003, 12.533], [6.07, 5.323, 10.601], [8.391, 1.663, 7.707], [3.92, 3.213, 10.594], [6.766, 9.087, 9.184], [2.854, 0.858, 6.38], [1.548, 0.157, 5.708], [4.211, 0.313, 5.664], [0.898, 0.912, 10.268], [0.465, 6.591, 9.904], [3.101, 5.766, 14.646], [4.578, 4.684, 10.858], [7.434, 10.491, 13.976], [2.394, 3.15, 10.999], [4.683, 4.481, 7.217], [9.456, 7.89, 11.896], [3.639, 9.578, 13.626], [1.711, 7.442, 13.185], [9.143, 2.133, 10.03], [3.076, 2.492, 6.455], [6.683, 4.345, 13.277], [0.952, 5.026, 9.924], [6.43, 4.784, 9.1], [9.897, 6.547, 11.107], [9.149, 4.119, 8.113], [1.713, 5.964, 13.797], [2.651, 0.53, 7.99], [2.904, 9.409, 12.143], [9.586, 7.378, 7.099], [9.504, 0.503, 5.674], [8.792, 3.213, 5.674], [6.974, 1.133, 5.484], [4.576, 2.108, 11.579], [6.045, 9.573, 6.829], [4.719, 2.03, 13.193], [5.433, 1.809, 7.371], [8.686, 4.574, 6.619], [9.753, 9.686, 14.78], [9.06, 0.495, 13.978], [1.196, 4.136, 11.288], [1.196, 0.878, 8.624], [9.531, 0.785, 12.408], [10.424, 8.464, 6.202], [8.364, 2.76, 19.87], [0.758, 10.433, 16.668], [0.106, 5.791, 18.44], [9.712, 7.417, 15.183], [10.151, 1.352, 21.701], [3.339, 4.096, 19.349], [6.591, 2.553, 18.0], [6.425, 8.438, 17.684], [6.817, 5.746, 15.685], [10.044, 3.897, 19.304], [3.305, 9.326, 19.423], [6.778, 9.262, 19.492], [6.651, 5.13, 23.09], [9.629, 8.248, 17.2], [4.902, 9.082, 23.454], [4.825, 2.756, 19.824], [4.902, 7.714, 21.984], [4.997, 5.293, 19.471], [3.147, 3.88, 21.504], [6.651, 6.598, 21.695], [10.154, 3.88, 21.507], [10.15, 5.129, 23.092], [3.149, 1.351, 21.698], [8.385, 1.553, 18.098], [4.898, 3.833, 23.454], [1.404, 9.079, 23.456], [9.341, 1.904, 14.778], [10.15, 6.599, 21.699], [4.898, 7.96, 19.84], [1.403, 3.832, 23.466], [1.4, 1.022, 23.516], [8.401, 1.026, 23.515], [8.913, 5.811, 16.23], [8.397, 6.277, 23.513], [6.658, 3.878, 21.506], [4.902, 1.024, 23.508], [4.536, 8.313, 14.039], [4.901, 2.464, 21.983], [6.658, 9.128, 21.501], [4.838, 1.412, 18.075], [1.4, 7.714, 21.981], [1.4, 6.276, 23.513], [8.402, 7.716, 21.982], [8.7, 6.688, 18.252], [6.819, 5.766, 17.814], [8.326, 0.019, 16.723], [9.136, 3.478, 17.323], [1.62, 8.084, 19.626], [10.151, 10.376, 23.087], [4.894, 6.833, 18.03], [1.493, 3.351, 19.647], [5.412, 0.334, 16.527], [3.153, 6.6, 21.699], [6.653, 10.379, 23.086], [10.153, 9.128, 21.5], [1.206, 3.207, 16.076], [6.707, 4.132, 19.367], [8.214, 7.834, 19.81], [1.4, 2.467, 21.99], [8.403, 2.468, 21.988], [3.15, 10.375, 23.086], [8.406, 3.834, 23.465], [8.024, 0.198, 19.411], [7.528, 7.706, 15.361], [3.15, 5.128, 23.09], [6.654, 1.35, 21.696], [5.308, 4.205, 16.094], [4.903, 6.276, 23.516], [8.404, 9.082, 23.457], [6.784, 9.507, 15.945], [3.15, 9.127, 21.499], [10.372, 1.771, 18.585], [2.854, 0.556, 18.463], [7.922, 4.415, 14.355], [9.781, 9.789, 16.505], [1.532, 7.196, 17.806], [1.222, 7.92, 15.894], [2.974, 5.641, 17.906], [0.4, 5.612, 14.71], [4.504, 6.821, 14.556], [0.194, 8.961, 11.86], [1.44, 1.639, 17.447], [9.764, 3.808, 15.466], [6.263, 10.212, 12.94], [3.489, 3.956, 15.697], [3.38, 2.878, 17.571], [5.1, 10.489, 19.44], [5.078, 6.805, 16.035], [1.548, 9.471, 15.635], [8.446, 5.177, 19.627], [3.609, 2.673, 14.17], [2.585, 10.056, 14.72]]}, "structure_after_r2SCAN": {"cell_angstrom": [10.5, 10.5, 29.0], "elements": "O Si Si Si O O O Si O O O O O O O Si O O Si Si O O Si O O Si O O Si O Si O Si O Si O O O Si O O O O O Si Si O O O Si O O O O Si O O Si O O O O O Si O Si O Si Si Si O O O O O Hf O Hf O O Hf Hf Hf Hf Hf O O O Hf O O O O Hf O Hf O O O O O O O O O O O O O Hf O Hf Hf O Hf Hf O O O O Hf Hf O O O Hf O O Hf O Hf Hf Hf O O O Hf O O O O Hf O O O O Be Zr O O O Be O Zr Zr Be Zr O O O Be O O O", "tags": "11101010011010101100010010001110100001111110111101101010100001010011101011112111111121212122222122121222122212212221111121112221112222112212212111111111111111111111", "positions_angstrom": [[3.374, 8.625, 17.662], [6.77, 8.539, 10.703], [1.767, 8.532, 11.713], [6.634, 8.382, 7.741], [6.19, 2.982, 13.503], [3.826, 2.789, 9.056], [5.827, 5.773, 13.784], [9.465, 2.589, 8.509], [0.504, 2.255, 8.045], [9.145, 7.627, 13.322], [1.788, 7.645, 10.321], [0.215, 10.23, 8.003], [6.057, 9.502, 11.738], [9.564, 5.928, 6.322], [8.339, 8.647, 11.02], [0.152, 10.073, 6.367], [0.108, 3.188, 11.778], [7.064, 4.699, 11.693], [8.408, 1.641, 6.072], [4.251, 2.934, 7.517], [5.741, 6.997, 7.743], [4.888, 0.536, 13.411], [5.97, 5.375, 7.664], [7.142, 5.053, 6.6], [6.196, 6.992, 10.702], [5.689, 0.572, 6.334], [8.088, 7.968, 7.198], [10.138, 7.206, 8.632], [10.239, 1.717, 11.159], [1.678, 5.091, 12.562], [6.091, 5.384, 10.583], [8.391, 1.663, 7.707], [3.959, 3.306, 10.566], [6.766, 9.087, 9.184], [2.854, 0.858, 6.38], [1.548, 0.157, 5.708], [4.211, 0.313, 5.664], [0.94, 0.966, 10.266], [0.514, 6.664, 9.894], [3.135, 5.991, 14.575], [4.571, 4.804, 10.806], [7.478, 10.723, 13.935], [2.456, 3.235, 11.048], [4.683, 4.481, 7.217], [9.531, 8.045, 11.85], [3.658, 9.784, 13.5], [1.79, 7.604, 13.058], [9.159, 2.153, 10.032], [3.076, 2.492, 6.455], [6.741, 4.508, 13.269], [1.016, 5.109, 9.934], [6.43, 4.784, 9.1], [9.999, 6.663, 11.147], [9.149, 4.119, 8.113], [1.739, 6.163, 13.732], [2.651, 0.53, 7.99], [2.963, 9.585, 12.001], [9.586, 7.378, 7.099], [9.504, 0.503, 5.674], [8.792, 3.213, 5.674], [6.974, 1.133, 5.484], [4.704, 2.268, 11.555], [6.045, 9.573, 6.829], [4.808, 2.202, 13.17], [5.433, 1.809, 7.371], [8.686, 4.574, 6.619], [9.789, 9.936, 14.78], [9.098, 0.73, 13.97], [1.248, 4.222, 11.295], [1.196, 0.878, 8.624], [9.591, 0.905, 12.412], [10.424, 8.464, 6.202], [8.403, 3.153, 19.791], [0.843, 10.705, 16.596], [0.125, 6.142, 18.395], [9.77, 7.708, 15.147], [10.178, 1.808, 21.63], [3.336, 4.486, 19.275], [6.636, 2.922, 17.949], [6.409, 8.785, 17.624], [6.852, 6.048, 15.619], [10.082, 4.269, 19.241], [3.33, 9.715, 19.349], [6.788, 9.645, 19.417], [6.678, 5.587, 23.018], [9.764, 8.544, 17.192], [4.929, 9.539, 23.383], [4.851, 3.165, 19.751], [4.929, 8.171, 21.912], [5.011, 5.675, 19.391], [3.173, 4.336, 21.433], [6.677, 7.054, 21.624], [10.181, 4.336, 21.436], [10.177, 5.585, 23.021], [3.175, 1.807, 21.627], [8.416, 1.908, 18.025], [4.925, 4.289, 23.383], [1.43, 9.535, 23.384], [9.366, 2.148, 14.751], [10.176, 7.055, 21.628], [4.913, 8.359, 19.775], [1.43, 4.288, 23.395], [1.427, 1.478, 23.445], [8.427, 1.482, 23.444], [8.938, 6.124, 16.182], [8.424, 6.733, 23.442], [6.684, 4.334, 21.435], [4.928, 1.48, 23.437], [4.511, 8.514, 13.958], [4.928, 2.921, 21.912], [6.685, 9.584, 21.429], [4.878, 1.807, 18.023], [1.427, 8.17, 21.91], [1.426, 6.732, 23.442], [8.428, 8.172, 21.91], [8.7, 7.034, 18.202], [6.832, 6.114, 17.747], [8.395, 0.298, 16.712], [9.182, 3.826, 17.258], [1.634, 8.501, 19.582], [10.178, 10.832, 23.016], [4.883, 7.204, 17.967], [1.513, 3.698, 19.629], [5.499, 0.709, 16.5], [3.179, 7.056, 21.628], [6.68, 10.835, 23.014], [10.18, 9.584, 21.428], [1.241, 3.476, 15.973], [6.726, 4.517, 19.294], [8.231, 8.233, 19.728], [1.427, 2.923, 21.919], [8.43, 2.925, 21.917], [3.177, 10.832, 23.014], [8.433, 4.29, 23.394], [7.998, 0.608, 19.36], [7.555, 8.017, 15.362], [3.176, 5.584, 23.019], [6.681, 1.806, 21.625], [5.347, 4.466, 16.046], [4.929, 6.732, 23.445], [8.431, 9.538, 23.386], [6.838, 9.85, 15.908], [3.177, 9.584, 21.428], [10.403, 2.103, 18.497], [2.896, 0.935, 18.392], [7.985, 4.654, 14.328], [9.855, 10.072, 16.477], [1.501, 7.598, 17.77], [1.286, 8.207, 15.787], [2.948, 6.044, 17.919], [0.431, 5.889, 14.669], [4.446, 7.084, 14.539], [0.26, 9.117, 11.759], [1.462, 1.942, 17.361], [9.806, 4.097, 15.405], [6.328, 10.37, 12.893], [3.557, 4.189, 15.591], [3.382, 3.243, 17.508], [5.121, 10.882, 19.37], [5.08, 7.062, 15.975], [1.602, 9.748, 15.529], [8.47, 5.557, 19.57], [3.674, 2.853, 14.109], [2.585, 10.318, 14.546]]}, "run_times": ["melt and quench of 2 cells with the learned potential PET-MAD, 64 runs (164 atoms): 2,131 to 5,766 s each on 4 vCPUs (AMD EPYC, Intel Xeon).", "r²SCAN relaxation, 128 runs (164 atoms): 101 to 643 s each on 16 vCPUs (AMD EPYC, Intel Xeon).", "HSE06 single point, 4 runs (164 atoms): 531 to 794 s each on 16 vCPUs (AMD EPYC, Intel Xeon)."]}